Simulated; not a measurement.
{"formula": "Cs2CeSnSe4", "space_group": "P2/m", "property": "orbital make-up of the electronic states", "method": {"name": "r²SCAN+rVV10, with Löwdin's projections of the states", "program": "our DFT code", "known_error": "In our tests on 61 crystals, our DFT code and VASP agreed within 0.05 eV on a centre and 1 point on a share nine times in ten, but another choice of orbitals often changes a share by 10 to 60% of itself, and typically moves a centre by 0.1 eV, or by 0.3 for an early metal's d and 0.7 for a metal's p."}, "notes": ["Our DFT code projects the states on free atoms' orbitals, made orthogonal by Löwdin's method, and our own script averages over energy, so counts and shares are approximate.", "A shell's centre is the mean energy of the middle 80% of its filled states, over all its element's atoms, and its marks are the means around their 10% and 90% points. Its count includes its share of the bonds, so a formally empty shell has one too.", "Energies are from the valence-band top, and states are counted down to −12 eV, or −17 for Cs 5p, Ce 5d, Sn 5s, Sn 5p and Se 4p. A shell may have gaps between its marks, so its centre is a mean and needn't be a level. Weight in a distant band can pull a mark far out, and the centre too.", "The shares of the highest filled and the lowest empty state are means over any states that are degenerate with them. Those within 0.3 eV can differ, since a flatter band nearby can outweigh that state.", "The rest of the states lies in shells that aren't named, such as most elements' outer s, or in no orbital, as between the atoms. Most metals' empty p shells aren't projected on, so their neighbours' counts and shares take in part of that weight.", "The empty d shell of Cs isn't projected on, so the other atoms' shares take in part of that weight.", "The d shell of Ce is wide enough to take in part of the neighbours' states, so its weight in the filled states can be too high.", "The remaining notes are on the crystal's structure and ground state.", "r²SCAN leaves the 4f electron of trivalent Ce at the Fermi level, which can make an insulator a metal. A partly filled 4f shell has several states in r²SCAN, and a calculation can end in one that is up to 0.1 eV per atom above the lowest.", "The ground state's two gaps alone don't show whether spin–orbit coupling has inverted the bands.", "With spin–orbit coupling a gap in r²SCAN+rVV10 is usually too narrow, unless the bands are inverted, so it needn't be nearer the real one than the gap without."], "caution": "The crystal's structure or ground state is in some doubt; see the notes after the results.", "values": {"filled_shells": {"Cs 5p": {"electrons_per_atom": 6.0, "centre_eV": -9.02, "lower_mark_eV": -9.4, "upper_mark_eV": -8.7}, "Ce 5d": {"electrons_per_atom": 2.1, "centre_eV": null, "lower_mark_eV": null, "upper_mark_eV": -1.1}, "Ce 4f": {"electrons_per_atom": 1.0, "centre_eV": -1.15, "lower_mark_eV": -2.1, "upper_mark_eV": -0.1}, "Sn 5s": {"electrons_per_atom": 1.9, "centre_eV": -5.31, "lower_mark_eV": -8.1, "upper_mark_eV": -0.2}, "Sn 5p": {"electrons_per_atom": 1.7, "centre_eV": null, "lower_mark_eV": null, "upper_mark_eV": -2.0}, "Se 4p": {"electrons_per_atom": 4.7, "centre_eV": -2.15, "lower_mark_eV": -3.7, "upper_mark_eV": -1.1}}, "shares_within_0.3_eV_of_the_valence_band_top_percent": {"Se 4p": 46, "Ce 4f": 22, "Sn 5s": 21, "Ce 5d": 7, "the rest": 4}, "shares_within_0.3_eV_of_the_conduction_band_bottom_percent": {"Ce 4f": 97, "Se 4p": 2, "Ce 5d": 1, "the rest": 1}, "shares_of_the_highest_filled_state_percent": {"Ce 4f": 40, "Se 4p": 38, "Sn 5s": 18, "the rest": 3}, "shares_of_the_lowest_empty_state_percent": {"Ce 4f": 99, "the rest": 1}}, "structure": {"cell": {"a": 7.569, "b": 4.33, "c": 8.55, "beta": 106.51}, "sites": [["Cs", "1a", 0, 0, 0], ["Cs", "1e", 0.5, 0.5, 0], ["Ce", "1f", 0, 0.5, 0.5], ["Sn", "1g", 0.5, 0, 0.5], ["Se", "2m", 0.2203, 0, 0.6859], ["Se", "2n", 0.2558, 0.5, 0.3132]], "relaxed_in": "r²SCAN+rVV10", "starting_structure": "a calculated one from the Alexandria database"}, "ground_state": {"method": "r²SCAN+rVV10", "program": "our DFT code", "energy_above_hull_meV_per_atom": 72, "magnetic_order": "none"}, "notes_on_the_results": {"notes": ["Part of Ce 5d lies far down, among the s bands, which pull its lower mark down to −11.9 eV, and can pull its centre too, which comes out at −3.46 eV, so neither is given as a value.", "Part of Sn 5p lies far down, among the s bands, which pull its lower mark down to −11.9 eV, and can pull its centre too, which comes out at −3.84 eV, so neither is given as a value.", "The highest energy at which Cs 5p holds most of the states is −8.66 eV, and the next band begins 1.80 eV above that.", "These states are calculated without spin–orbit coupling, which would split Ce 4f, Cs 5p, Se 4p and Sn 5p, and could mix or swap the make-up of the band edges.", "The remaining notes are on the crystal's structure and ground state.", "In r²SCAN+rVV10, a gap as narrow as this crystal's is often half the real one, or less.", "Its Ce comes out tetravalent, with no moment, which is doubtful in a compound without N, O, F or Cl: in our tests Ce was trivalent in all 30 such compounds that had a gap and a measured structure, though most of their formulas ask for that. So the real crystal, if it exists, may have moments on Ce, and then a narrower gap or none, whatever the method's usual error."]}, "run_times": {"this_property": ["Our DFT code, r²SCAN+rVV10 single point with density of states (8 atoms, 112 k-points, 728-point k-mesh for the density of states): 77 s on 16 vCPUs (Intel Xeon)."]}}